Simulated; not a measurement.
{"formula": "MnAlGe", "space_group": "Pnma", "property": "altermagnetism and spin splitting", "method": {"name": "r²SCAN", "program": "dft", "known_error": "Its classing of a given order agreed with a second analysis for all 137 antiferromagnets in our tests, so it is as sure as the calculated order and structure."}, "notes": ["These values belong to the calculated collinear order, which may well not be the real one, and another order would have others.", "The remaining notes are on the crystal's structure and ground state.", "r²SCAN can give a metal moments that are too large, or that the real one lacks, and can choose the wrong order.", "r²SCAN's large moments on Mn made several metals' volumes over 5% too large in our tests."], "caution": "The crystal's structure or ground state is in some doubt; see the notes after the results.", "structure": {"cell": {"a": 5.808, "b": 3.643, "c": 8.214}, "sites": [["Mn", "4c", 0.1203, 0.25, 0.2448], ["Al", "4c", 0.1298, 0.25, 0.5813], ["Ge", "4c", 0.1421, 0.25, 0.9018]], "relaxed_in": "r²SCAN", "starting_structure": "a calculated one from the Alexandria database"}, "values": {"is_altermagnet": false, "largest_spin_moment_within_a_sphere_μB": 3.09, "best_other_order_less_best_altermagnet_meV_per_magnetic_atom": -170}, "measured": ["Measured on MnAlGe (P4/nmm): ordered moment 1.4 μB (powder, for Mn, neutron diffraction)."], "ground_state": {"method": "r²SCAN", "program": "dft", "energy_above_hull_meV_per_atom": 136, "magnetic_order": "antiferromagnetic"}, "notes_on_the_results": {"notes": ["In the calculated order, spins are parallel out to 3.64 Å, and opposed in all of the Mn–Mn pairs at 4.63 Å and in none at 4.66 Å. The real crystal's pattern can be another.", "It isn't an altermagnet, since an inversion takes one spin's atoms to the other's, which makes the two spins' bands the same at every k-point. Of the orders that were searched, the best altermagnet lies 170 meV per Mn higher. That compares the best order of each sort on the structure and k-points of the search's rougher runs, and so leaves out what each gains by relaxing.", "The remaining notes are on the crystal's structure and ground state.", "Another structure of this formula, a measured one (COD 9008318) in space group P4/nmm, lies 117 meV per atom below the crystal."]}}